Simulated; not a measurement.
{"formula": "MnP4", "space_group": "Cc", "property": "large polarons", "method": {"name": "r²SCAN, by Fröhlich's model and Feynman's solution of it, from the band masses, the Born charges and the vibrations at Γ", "program": "dft", "known_error": "In our tests on six simple semiconductors and halides, the electrons' coupling lay within 20% of the value that follows from measurements in five (listed by Devreese, arXiv:cond-mat/0004497) and was half of it in CuCl (whose measured phonon we took from memory), and holes, edges of d or f bands and compounds of Pb, Bi or Po weren't tested."}, "notes": ["Masses are in electron masses, at the polar phonons' energy from each band edge, and α is the Fröhlich coupling. The model leaves out short-range forces, which can trap a carrier whatever its α.", "Here k is in the reciprocal vectors of the cell that is given."], "caution": "Some of these results are doubtful; see the notes after them.", "values": {"electron_frohlich_coupling": null, "electron_polaron_binding_meV": null, "electron_polaron_mass_m_e": null, "hole_frohlich_coupling": 0.277, "hole_polaron_binding_meV": 14, "hole_polaron_mass_m_e": 1.5, "mean_longitudinal_polar_phonon_meV": 50}, "structure": {"cell": {"a": 5.096, "b": 10.503, "c": 10.859, "beta": 93.82}, "sites": [["Mn", "4a", 0, 0.1, 0], ["Mn", "4a", 0.2184, 0.2278, 0.2217], ["P", "4a", 0.0186, 0.1156, 0.7875], ["P", "4a", 0.0303, 0.4183, 0.7624], ["P", "4a", 0.1873, 0.4498, 0.9573], ["P", "4a", 0.1951, 0.2467, 0.4405], ["P", "4a", 0.2885, 0.0555, 0.5215], ["P", "4a", 0.3033, 0.2533, 0.021], ["P", "4a", 0.4135, 0.1199, 0.7113], ["P", "4a", 0.425, 0.4276, 0.6966]], "relaxed_in": "r²SCAN", "starting_structure": "a calculated one from the Materials Project"}, "ground_state": {"method": "r²SCAN", "program": "dft", "energy_above_hull_meV_per_atom": 0, "magnetic_order": "none"}, "notes_on_the_results": {"notes": ["ε∞ is 16.89 and ε₀ is 21.9, and 1/ε∞ − 1/ε₀, as a mean over directions, is 0.0134. The longitudinal polar modes that screen most lie between 43 and 58 meV.", "Electrons, at Γ: the conductivity mass is 1.9, and α uses ⟨√m⟩² = 2.5. Summed over the polar modes, α is 0.35, and with a mean phonon of 50 meV the length √(ħ/2mω) is 5.6 Å. That is only a few atomic spacings, so the model's values are rough. The polaron is bound by 17.3 meV, and its mass is 2.0. With the band's anisotropy, the coupling is taken to add to the polaron's mass as α = 0.40 would in a round band. By direction and band, the masses run from about 1.3 to 9.7 or more, so one mass stands for them only roughly. None of these numbers for the electrons counts as a value, since in r²SCAN another valley at a point near k = (0.34, 1, −0.52), or a flat stretch of the band, lies within 0.05 eV of their edge, and the model leaves that out.", "Holes, at Γ: the conductivity mass is 1.4, and α uses ⟨√m⟩² = 1.5. Summed over the polar modes, α is 0.28, and with a mean phonon of 49 meV the length √(ħ/2mω) is 7.1 Å. The polaron is bound by 13.7 meV, and its mass is 1.5. With the band's anisotropy, the coupling is taken to add to the polaron's mass as α = 0.31 would in a round band. By direction and band, the masses run from about 0.90 to 4.2 or more, so one mass stands for them only roughly.", "With so narrow a calculated gap, ε∞ and a light band's mass can be far off, and the polarons' values with them.", "The remaining notes are on the crystal's structure and ground state.", "At its size, the gap in r²SCAN is typically 20 to 40% too narrow, by our tests, and can be under half the real one."]}, "run_times": {"this_property": ["r²SCAN DFPT Γ-point phonons, permittivity and Born charges with their ground state (20 atoms, 144 k-points, further k-points of its own for the field's response): 8 s on one H100 GPU.", "r²SCAN single point with band energies, 4 runs (20 atoms, 80 k-points): from 16 s (bands at 15 k-points) to 1.9 min (bands at 45 k-points) on 4 vCPUs, summing to 4.6 min.", "Together these used 18 vCPU-minutes and 8 s of an H100."]}}